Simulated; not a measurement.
{"defect": "N in place of O", "place": "2.4 Å into the amorphous SiO₂ from interface 2, GaN(1-100) under SiO₂", "stack": "SiO₂ on GaN(1-100)", "series": ["N on the O site of amorphous SiO₂ in a stack of SiO₂ on GaN(1-100), by its depth at interface 2, GaN(1-100) under SiO₂"], "model": "The clean cell has 269 atoms and is 12.7 × 10.4 Å in the plane. It repeats 13 Å of GaN and 12 Å of amorphous SiO₂, with no vacuum. In the plane the GaN has r²SCAN's lattice constant (a = 3.184 Å). The film is one small, fully bonded network of about 2.2 g/cm³, which stands in for the glass. Each face has seven Ga–O and seven N–Si bonds to the film. The cell is one of 48 networks that were annealed by switching bonds under a model of springs, with four H atoms on chosen sorts of site. The learned potential PET-MAD relaxed the lowest, and r²SCAN chose among eight for a low energy, a clean gap, a small field in the channel and a usual density. The cell was aged until 47 anneals and pushes with PET-MAD proposed nothing that r²SCAN put 0.01 eV lower. r²SCAN then relaxed its atoms and its period. A real interface has many local structures, and this is only one.", "method": "Plane-wave PAW DFT in our DFT code, with waves that fade out about a cutoff of 510 eV and end at 561, the one k-point (¼, ¼, ¼) and 0.01 eV of Gaussian smearing. The meta-GGA r²SCAN and the screened hybrid HSE06 each relaxed all the atoms, at a fixed lattice. The learned potential PET-MAD, which knows no charge, relaxed 48 starts near this site and proposed 12 forms. Rough neutral single points, and then the relaxed states' orbitals, suggested which charges could be stable with the Fermi level between about -1.2 and 4.8 eV on HSE06's scale below. No charge past ±4 was tried, nor past ±2 in a cell that differs from the clean one only by an O atom or an added H. r²SCAN relaxed the likeliest forms, and some that were built by rule, with the charge +4, +3, +2, +1, 0 or −1. In each charge that it held, it also relaxed any new form among the lowest two that another learned potential found from those forms and 32 or more distortions. That search had two rounds, whose starts and forms are counted together, repeats included. The second had more and other distortions, and handed up to twice as many forms to r²SCAN. HSE06 relaxed the lowest of them and further starts, with the charge +2, +1, 0 or −1. Each charge's lowest state was then solved again, in every functional, with a free spin and a search for lower electronic states. A charge counts only if it stays at the defect. Its periodic images are removed by this study's own solution of Komsa and Pasquarello's model, with a Gaussian charge and a fitted dipole between layers of calculated permittivity, lined up at the far atoms. As a check, HSE06 relaxed each state again in a cell of twice the area, without that search. A layer's band edges are calculated apart, in the same functional on a k-mesh, and lined up by the potential at its inner atoms. They are the bulk material's, and lack a thin layer's confinement, though a monolayer's are those of the lone sheet. A crystal's have r²SCAN's shift from spin–orbit coupling, which nothing else has, and a glass's lie in the tails of its bands. No energy has vibrations or temperature.", "known_errors": "Against 10 measured levels of dangling bonds at Si and SiC under SiO₂, HSE06 was 0.58 eV off on average (28% of the gap). That failed our check, as it did no better between like cases than predicting no change. On Si its +1/0 levels were on average 0.31 eV too low (28%), and its 0/−1 levels 0.13 eV too high (12%). On SiC those of a C adatom over a second-layer C, which may not be the measured centre, were 2.01 eV too high (62%). On the hollow site, which was tried afterwards, its +1/0 level was 0.43 eV too low (13%), and its 0/−1 level 0.92 eV too high (28%). Against 46 measured levels of main-group defects in bulk crystals, placed in the middle of such stacks' channels, HSE06 gave a value for 43, and was 0.13 eV off on average (7% of the gap). That missed our marks, but beat predicting no change between like cases. Against 24 measured levels of transition metals placed likewise, HSE06 was 0.18 eV off on average (13% of the gap). That passed our check. Against 9 measured levels in insulators, which are less surely assigned, HSE06 gave a value for 7, and was 0.54 eV off on average (8% of the insulator's calculated gap), mostly too low. That missed our marks, but beat predicting no change between like cases. Against 36 measured valence offsets at insulators, HSE06 was 0.73 eV off on average (36% of their size), mostly too low. That missed our marks, but beat predicting no change between like cases. HSE06's isotropic hyperfine couplings were a median of 22% from 9 measured ones. That missed our marks, but beat predicting no change between like cases. A 4×4 k-mesh moved r²SCAN's formation energies of seven defects by up to 0.03 eV (about 1%) in a stack on Si that is 12 Å wide, and a Si vacancy's by 0.18 eV (about 5%) in one of 11 Å. The search for forms had one round unless the method says two, and it can miss a lower one, above all in a glass. After one round, a harder search put some charge over 0.1 eV lower in r²SCAN in 18 of 70 random defects, by 0.55 eV on average (19% of those formation energies) and up to 1.3. After two, a third round did so in 8 of 50 others, by 0.47 eV on average (23% of those formation energies) and up to 1.0. A state with fewer than two unpaired electrons had our DFT code's light search for lower electronic states, and its standard one lowered none of 180 such states. In 139 defects, VASP's r²SCAN levels on the same structures differed by 0.02 eV on average (0.8% of the first layer's HSE06 gap).", "notes": ["The defect may have further levels in its own layer's wider gap, since a charge whose orbital lies in the bands of GaN can't be kept on it here."], "conventions": "Edges, levels and orbitals count from each functional's own valence edge of GaN, where that layer comes nearest to the defect. A formation energy has the Fermi level there, and exchanges atoms with N₂ molecules and O₂ molecules. Atoms keep their numbers in the clean stack. The near atoms' places count from the defect's centre, with z across the layers. Each is at its periodic image nearest that, so a bond may cross the cell's edge. An IAO charge is an atom's charge in our DFT code's intrinsic atomic orbitals. A distortion includes any shift of whole layers against each other, which so small a cell can exaggerate.", "the_site_in_the_clean_stack_in_HSE06": {"atoms": [{"atom": "O238", "bonds_angstrom": ["Si 1.591", "Si 1.639"], "bond_angles_degrees": [122.4], "iao_charge": -0.92}]}, "band_edges_eV": {"HSE06": {"GaN": {"valence": 0.0, "conduction": 3.21}, "amorphous SiO₂": {"valence": -1.2, "conduction": 6.28}}, "HISS": {"GaN": {"valence": 0.0, "conduction": 4.06}, "amorphous SiO₂": {"valence": -1.43, "conduction": 7.12}}, "TASK": {"GaN": {"valence": 0.0, "conduction": 3.11}, "amorphous SiO₂": {"valence": -1.02, "conduction": 7.48}}, "r²SCAN": {"GaN": {"valence": 0.0, "conduction": 2.36}, "amorphous SiO₂": {"valence": -0.91, "conduction": 5.45}}, "G₀W₀ from HSE06, in the bulk crystal, on HSE06's scale, with no like correction to the defect's levels": {"known_error": "G₀W₀'s edges aren't shown to be better than the hybrids'. It has no vertex terms or vibrations, its gap of Si is 1.41 eV, or 26% over the 1.12 measured at room temperature, and a start from r²SCAN made seven crystals' gaps 6 to 15% narrower.", "GaN": {"valence": -0.8, "conduction": 3.11}}}, "lowest held charges as the Fermi level rises through the gap of GaN": {"HSE06": ["+1", "0", "−1"], "HISS": ["+1", "0", "−1"], "TASK": ["0", "−1"], "r²SCAN": ["0", "−1"]}, "charge_transition_levels": [{"charges": "+1/0", "eV": {"HSE06": 0.26, "HISS": 0.6, "TASK": -0.11, "r²SCAN": -0.18}, "against GaN": {"in the gap": ["HSE06", "HISS"], "under the valence edge": ["TASK", "r²SCAN"]}, "in_HSE06": {"both_charges_can_be_the_lowest": true, "mass_weighted_distortion_angstrom_root_u": 2.1, "from the edges of GaN, eV": {"over_valence": 0.26, "under_conduction": 2.95}, "from the edges of amorphous SiO₂, eV": {"over_valence": 1.45, "under_conduction": 6.02}, "at the fixed atoms of charge +1": {"vertical_level_eV": 1.55, "relaxation_energy_eV": 1.3}, "eV in a cell of twice the area": 0.26}}, {"charges": "0/−1", "eV": {"HSE06": 2.79, "HISS": 3.29, "TASK": 2.37, "r²SCAN": 2.25}, "against GaN": {"in the gap": ["HSE06", "HISS", "TASK", "r²SCAN"]}, "in_HSE06": {"both_charges_can_be_the_lowest": true, "mass_weighted_distortion_angstrom_root_u": 2.3, "from the edges of GaN, eV": {"over_valence": 2.79, "under_conduction": 0.42}, "from the edges of amorphous SiO₂, eV": {"over_valence": 3.99, "under_conduction": 3.48}, "at the fixed atoms of charge 0": {"vertical_level_eV": 3.96, "relaxation_energy_eV": 1.17}, "at the fixed atoms of charge −1": {"vertical_level_eV": 1.52, "relaxation_energy_eV": 1.27}, "eV in a cell of twice the area": 2.8}}], "U = E(q+1) + E(q−1) − 2E(q), in eV, by q": {"0": {"HSE06": 2.53, "HISS": 2.69, "TASK": 2.48, "r²SCAN": 2.43}}, "charge_states": [{"charge": "+1", "formation_energy_eV": {"HSE06": 5.06, "HISS": 4.88, "r²SCAN": 5.39}, "in_HSE06": {"net_spin_moment_mu_B": 2, "atoms": [{"atom": "N270", "bonds_angstrom": {"Si186": 1.752, "Si184": 1.788}, "bond_angles_degrees": [128.9], "iao_charge": -0.36}], "new_bonds_angstrom": {"Si184–N270": 1.79, "Si186–N270": 1.75}, "largest_move_of_a_host_atom_angstrom": {"within 5 Å": 0.22, "beyond": 0.08}, "hirshfeld_spins": {"N270": 1.45}, "hyperfine_couplings_MHz": [{"atom": "N270", "isotope": "N-14", "isotropic": 40.8, "principal_values": [-0.7, 59.3, 63.9]}, {"atom": "O246", "isotope": "O-17", "isotropic": -24.8, "principal_values": [-42.3, -16.5, -15.7]}, {"atom": "O230", "isotope": "O-17", "isotropic": -22.5, "principal_values": [-30.4, -19.7, -17.4]}, {"atom": "Si184", "isotope": "Si-29", "isotropic": 20.8, "principal_values": [18.5, 21.5, 22.3]}], "localised_orbitals": [{"eV": 0.86, "spin": "down", "filling": 0.0, "share_on_the_near_atoms": 0.97, "largest_shares": {"N270": 0.7}}, {"eV": 1.56, "spin": "down", "filling": 0.0, "share_on_the_near_atoms": 0.97, "largest_shares": {"N270": 0.71}}], "included_correction_for_periodic_images_eV": 0.17, "near_atoms_angstrom": {"N270": [-0.05, -0.14, 0.22], "Si186": [0.77, 0.8, 1.46], "Si184": [0.19, -1.85, -0.23], "O230": [2.22, 0.34, 0.9], "O246": [-2.43, -0.45, 0.38], "O236": [-1.1, -2.02, -1.2], "O233": [1.67, -1.88, -0.82], "O257": [0.14, -2.49, 1.23], "O223": [0.41, 2.34, 1.47], "Si170": [-2.41, -1.02, -1.16], "O209": [-2.12, 0.34, -1.96], "N4": [0.35, 0.01, 2.97], "Ga3": [0.28, -2.0, 3.0], "Si175": [-3.32, 0.47, 1.37], "O248": [-2.97, 2.03, 1.45], "O253": [0.45, 0.4, -3.88], "Si198": [2.56, -2.2, -2.16]}}, "change of HSE06's formation energy in a cell of twice the area, eV": -0.01, "higher_forms_without_the_electronic_search": {"r²SCAN": [{"eV_higher": 0.05, "net_spin_moment_mu_B": 2, "new_bonds_angstrom": {"Si184–N270": 1.77, "Si186–N270": 1.74}}, {"eV_higher": 0.27, "net_spin_moment_mu_B": 0, "new_bonds_angstrom": {"Si184–N270": 1.79, "Si186–N270": 1.76, "O246–N270": 1.59}}, {"eV_higher": 0.47, "net_spin_moment_mu_B": 0, "new_bonds_angstrom": {"Si184–N270": 1.79, "Si186–N270": 1.71, "O230–N270": 1.69}}]}}, {"charge": "0", "formation_energy_eV": {"HSE06": 5.32, "HISS": 5.48, "r²SCAN": 5.21}, "in_HSE06": {"net_spin_moment_mu_B": 1, "atoms": [{"atom": "N270", "bonds_angstrom": {"Si186": 1.683, "Si184": 1.727}, "bond_angles_degrees": [117.7], "iao_charge": -0.79}], "new_bonds_angstrom": {"Si184–N270": 1.73, "Si186–N270": 1.68}, "largest_move_of_a_host_atom_angstrom": {"within 5 Å": 0.12, "beyond": 0.08}, "hirshfeld_spins": {"N270": 0.74}, "hyperfine_couplings_MHz": [{"atom": "N270", "isotope": "N-14", "isotropic": 27.5, "principal_values": [-13.3, -12.7, 108.4]}, {"atom": "O230", "isotope": "O-17", "isotropic": -44.7, "principal_values": [-56.2, -39.1, -38.8]}, {"atom": "O246", "isotope": "O-17", "isotropic": -30.5, "principal_values": [-47.6, -22.0, -21.9]}, {"atom": "Si186", "isotope": "Si-29", "isotropic": 34.1, "principal_values": [29.8, 35.9, 36.6]}], "localised_orbitals": [{"eV": -0.56, "spin": "up", "filling": 1.0, "share_on_the_near_atoms": 0.42, "largest_shares": {"N270": 0.24, "O257": 0.08}}, {"eV": -0.52, "spin": "up", "filling": 1.0, "share_on_the_near_atoms": 0.36, "largest_shares": {"N270": 0.22, "O257": 0.04}}, {"eV": -0.11, "spin": "down", "filling": 1.0, "share_on_the_near_atoms": 0.89, "largest_shares": {"N270": 0.6, "O257": 0.09}}, {"eV": 3.46, "spin": "down", "filling": 0.0, "share_on_the_near_atoms": 0.97, "largest_shares": {"N270": 0.7}}], "included_correction_for_periodic_images_eV": 0.0, "near_atoms_angstrom": {"N270": [0.0, 0.0, 0.0], "Si186": [0.72, 0.75, 1.33], "Si184": [0.2, -1.71, -0.16], "O230": [2.26, 0.33, 0.91], "O246": [-2.47, -0.47, 0.38], "O236": [-1.09, -2.04, -1.15], "O233": [1.69, -1.88, -0.78], "O223": [0.44, 2.31, 1.47], "O257": [0.15, -2.53, 1.22], "Si170": [-2.38, -1.04, -1.14], "N4": [0.34, 0.0, 2.94], "O209": [-2.23, 0.31, -2.0], "Ga3": [0.28, -1.99, 2.95], "Si175": [-3.33, 0.46, 1.37], "O248": [-3.0, 2.03, 1.45], "O253": [0.44, 0.38, -3.89], "Si198": [2.55, -2.19, -2.1]}}, "change of HSE06's formation energy in a cell of twice the area, eV": 0.0}, {"charge": "−1", "formation_energy_eV": {"HSE06": 8.11, "HISS": 8.77, "r²SCAN": 7.47}, "in_HSE06": {"net_spin_moment_mu_B": 0, "atoms": [{"atom": "N270", "bonds_angstrom": {"Si186": 1.6, "Si184": 1.646}, "bond_angles_degrees": [115.8], "iao_charge": -1.23}], "new_bonds_angstrom": {"Si184–N270": 1.65, "Si186–N270": 1.6}, "largest_move_of_a_host_atom_angstrom": {"within 5 Å": 0.17, "beyond": 0.09}, "localised_orbitals": [{"eV": 1.65, "spin": "both", "filling": 1.0, "share_on_the_near_atoms": 0.97, "largest_shares": {"N270": 0.66}}, {"eV": 2.27, "spin": "both", "filling": 1.0, "share_on_the_near_atoms": 0.97, "largest_shares": {"N270": 0.69}}], "included_correction_for_periodic_images_eV": 0.17, "near_atoms_angstrom": {"N270": [-0.18, -0.04, 0.11], "Si186": [0.67, 0.71, 1.23], "Si184": [0.19, -1.63, -0.12], "O230": [2.26, 0.32, 0.93], "O236": [-1.06, -2.1, -1.15], "O233": [1.69, -1.89, -0.77], "O223": [0.49, 2.3, 1.46], "O246": [-2.71, -0.63, 0.37], "Si170": [-2.34, -1.09, -1.12], "O257": [0.2, -2.59, 1.22], "N4": [0.35, 0.0, 2.97], "O209": [-2.23, 0.28, -1.98], "Ga3": [0.28, -1.98, 2.91], "Si175": [-3.37, 0.43, 1.34], "O248": [-3.01, 1.99, 1.43], "O253": [0.46, 0.37, -3.89], "Si198": [2.55, -2.19, -2.07]}}, "change of HSE06's formation energy in a cell of twice the area, eV": 0.0, "higher_forms_without_the_electronic_search": {"r²SCAN": [{"eV_higher": 0.29, "net_spin_moment_mu_B": 0, "new_bonds_angstrom": {"Ga3–N270": 2.01, "Si184–N270": 1.67, "Si186–N270": 1.65}}, {"eV_higher": 0.37, "net_spin_moment_mu_B": 0, "new_bonds_angstrom": {"H164–O257": 1.0, "Si184–N270": 1.62, "Si186–N270": 1.61}, "broken_bonds_angstrom": {"N2–H164": 3.35}}]}}], "to_add_to_HSE06's_formation_energies_eV": {"with N from GaN that is in equilibrium with the element Ga": 1.12, "with O from amorphous SiO₂ that is in equilibrium with the element Si": -4.29}, "charges_tried_and_not_held": {"HSE06": {"+2": "the charge or a change of bonds went elsewhere in the stack"}, "r²SCAN": {"+4": "a hole lay in the stack's own filled states, wholly or in part", "+3": "the charge or a change of bonds went elsewhere in the stack", "+2": "the charge or a change of bonds went elsewhere in the stack"}}, "agreement_of_the_functionals": {"formation_energies_of_one_sign": "3 of 3"}, "run_times": ["r²SCAN relaxation in our DFT code (269 atoms): 61 s on 16 vCPUs (AMD EPYC).", "search of the defect's forms with the learned potential PET-MAD, 2 runs (269 atoms): 165 to 278 s each on 16 vCPUs (Intel Xeon).", "r²SCAN single point with a search for lower states in our DFT code (269 atoms): 144 s on 16 vCPUs (AMD EPYC).", "r²SCAN rough single points on the proposed forms in our DFT code, 2 runs (269 atoms): 97 to 201 s each on 16 vCPUs (AMD EPYC 9755).", "r²SCAN relaxation in our DFT code, 24 runs (269 atoms): 11 to 53 s each on one H100.", "relaxations with a learned potential, and not DFT, 6 runs (269 atoms): 7 to 13 s each on one shared H100.", "r²SCAN single point with a search for lower states in our DFT code, 3 runs (269 atoms): 13 to 42 s each on one H100.", "HSE06 relaxation in our DFT code (269 atoms): 459 s on 16 vCPUs (AMD EPYC).", "HSE06 single point with a search for lower states in our DFT code (269 atoms): 43 s on one H200.", "HSE06 relaxation in our DFT code, 8 runs (269 to 538 atoms): 18 to 99 s each on one H100.", "HSE06 single point with a search for lower states in our DFT code, 7 runs (269 atoms): 43 to 137 s each on one H100.", "HISS single point with a search for lower states in our DFT code, 3 runs (269 atoms): 60 to 82 s each on one H100.", "HISS single point with a search for lower states in our DFT code (269 atoms): 66 s on one H200.", "TASK single point with a search for lower states in our DFT code, 3 runs (269 atoms): 13 to 36 s each on one H100.", "TASK single point with a search for lower states in our DFT code (269 atoms): 142 s on 16 vCPUs (AMD EPYC).", "HSE06 relaxation in our DFT code (538 atoms): 42 s on one H200."]}